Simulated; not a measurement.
{"formula": "Sr2GaSnAs", "space_group": "P2_1/m", "property": "Mössbauer parameters", "of": {"nucleus": "119Sn"}, "method": {"name": "r²SCAN+rVV10", "program": "dft", "known_error": "In our tests its isomer shifts missed 27 measured ones by 0.12 mm/s on average, and its splittings were typically a quarter off, and too large for tin(II)."}, "notes": ["The parameters are for atoms at rest. Velocities are for the γ ray of 23.87 keV. The splitting has the sign of eQVzz, for the excited level's tabulated quadrupole moment Q of −132 mb (Stone, IAEA, INDC(NDS)-0833, 2021).", "The isomer shift is against CaSnO₃ or SnO₂, from the density at the nucleus by a straight line that is fitted to the measured shifts of 27 sites. How well it ranks similar crystals hasn't been tested.", "Spin–orbit coupling is left out, which can move the gradients at and beside Sn. In our tests it moved some heavy elements' by next to nothing, and Bi's in Bi₂Se₃ by over half.", "Where the asymmetry is near 1, the signs and Vzz's axis say little."], "caution": "The crystal's structure or ground state is in some doubt; see the notes after the results.", "values": {"sites": {"Sn": {"isomer_shift_mm_per_s": 1.98, "quadrupole_splitting_mm_per_s": 0.63, "Vzz_1e21_V_per_m2": -6.73, "asymmetry": 0.91, "Vzz_axis": "at 67° to its shortest bond (to Ga)"}}}, "structure": {"cell": {"a": 7.629, "b": 4.475, "c": 9.542, "beta": 106.93}, "sites": [["Sr", "2e", 0.1902, 0.25, 0.4003], ["Sr", "2e", 0.2382, 0.25, 0.9747], ["Ga", "2e", 0.51, 0.25, 0.7346], ["Sn", "2e", 0.6895, 0.25, 0.3], ["As", "2e", 0.8339, 0.25, 0.824]], "relaxed_in": "r²SCAN+rVV10", "starting_structure": "a calculated one from the Open Quantum Materials Database"}, "ground_state": {"method": "r²SCAN+rVV10", "program": "dft", "energy_above_hull_meV_per_atom": 49, "magnetic_order": "none"}, "notes_on_the_results": {"notes": ["By Löwdin's projections, Sn's valence shell holds 1.32 s and 3.01 p electrons, of which the p orbital along the axis of Vzz holds 1.11 electrons, and the two across it 0.95 each on average. These counts move charge from anions to cations, so they compare only between sites with like neighbours, and to about 0.03 electron. In our tests an imbalance of under 0.2 electron followed the gradient poorly. In a few test crystals an s electron was worth about +3.6 mm/s of shift, and a p electron −0.4.", "The remaining notes are on the crystal's structure and ground state.", "The ground state's bands, in r²SCAN+rVV10, touch or overlap only slightly, and that functional can close a real gap."]}, "run_times": {"this_property": ["r²SCAN+rVV10 single point with electric field gradients, 2 runs (10 atoms): 22 s (600 k-points) and 38 s (1,260 k-points) on 16 vCPUs (AMD EPYC).", "r²SCAN+rVV10 single point (10 atoms, 280 k-points): 25 s on 16 vCPUs (AMD EPYC).", "Together these used 23 vCPU-minutes."]}}